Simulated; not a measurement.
{"formula": "Ra2AcIrO6", "space_group": "C2/m", "property": "band gap", "method": {"name": "HSE06, without phonons or spin–orbit coupling", "program": "dft", "known_error": "In our one test on a magnet of a 4d or 5d metal HSE06's gap was about 2 eV wider than the measured one, and in 44 magnetic insulators of 3d metals it missed by 0.7 eV on average."}, "notes": ["The least direct gap is taken within one spin.", "HSE06's band edges were sought on its k-mesh, at points where the ground state's bands lie at or near their edges, and where its own levels pointed to a narrower gap. So a place that symmetry doesn't fix is usually taken from those bands, and is only rough.", "HSE06 with spin–orbit coupling isn't set up here for magnets.", "Spin–orbit coupling, which is left out, may change this gap.", "Coordinates of k are in the reciprocal axes of the conventional cell.", "The remaining notes are on the crystal's structure and ground state.", "Nearly all the compounds of Ra from which the hull is built are copies of like elements' compounds, so a missing competing phase is likelier than usual.", "Without a U, r²SCAN can turn an insulating oxide or halide with moments into a metal.", "The magnetic orders were compared without spin–orbit coupling, which is strong on Ir, and can change which is lowest.", "r²SCAN can give a metal moments that are too large, or that the real one lacks, and can choose the wrong order."], "caution": "Some of these results are doubtful; see the notes after them.", "structure": {"cell": {"a": 10.75, "b": 6.191, "c": 6.217, "beta": 125.32}, "sites": [["Ra", "4i", 0.2492, 0, 0.7493], ["Ac", "2a", 0, 0, 0], ["Ir", "2d", 0, 0.5, 0.5], ["O", "4i", 0.2757, 0, 0.2581], ["O", "8j", 0.0087, 0.2756, 0.2847]], "relaxed_in": "r²SCAN", "starting_structure": "a guess, made by putting other elements into another crystal's structure, with its cell estimated from like compounds, by learned potentials and a fit to DFT's volumes"}, "values": {"band_gap_eV": 1.11, "gap_type": "indirect", "valence_top_at": "zone-boundary point k = (0, 0, 0.5)", "conduction_bottom_at": "near k = (0.33, 0, 0)", "least_direct_gap_eV": 1.31, "least_direct_gap_at": "near k = (0.17, 0.17, 0.17)", "band_gap_with_spin_orbit_eV": null}, "ground_state": {"method": "r²SCAN", "program": "dft", "energy_above_hull_meV_per_atom": 0, "band_gap_eV": 0.0, "band_gap_with_spin_orbit_eV": 0.0, "magnetic_order": "ferromagnetic"}, "notes_on_the_results": {"notes": ["Both edges belong to the minority spin.", "HSE06's state is the lower of two that were found with the d or f orbitals filled differently, by 1 meV per atom.", "HSE06 can hold up moments and open a false gap in a compound of a 4d or 5d metal that is really a metal, as many ruthenates and molybdates are.", "The structure was relaxed as a metal's, since r²SCAN leaves it no gap.", "The remaining notes are on the crystal's structure and ground state.", "Spin–orbit coupling takes the ground state's density of states at the Fermi level from 0.36 to 0.13 per eV per atom.", "By the formula's charges, its Ir has four 5d electrons, and in an octahedron spin–orbit coupling usually leaves such an ion with no moment (J = 0). So the real crystal may well have no moments on Ir, and no order of them. In our tests K₂OsBr₆ and Ba₂YIrO₆ kept their moments even with the coupling, though both are really non-magnetic (Warzanowski et al., doi:10.1103/PhysRevB.108.125120, 2023; and Hammerath et al., arXiv:1707.06027, 2017)."]}, "run_times": {"this_property": ["HSE06 single point with band energies, 2 runs (10 atoms, 108 k-points, bands at 13 k-points, spin-polarised): 2.6 to 3.7 min each on 32 vCPUs (Intel Xeon).", "PBEsol+U single point, 8 runs (10 atoms, 16 k-points, spin-polarised): 13 to 80 s each on 4 vCPUs (Intel Xeon), summing to 4.6 min.", "PBEsol+U search for the lowest filling of the orbitals (10 atoms, 16 k-points, spin-polarised, light settings): 2.1 min on 4 vCPUs (Intel Xeon).", "Together these used 3.8 vCPU-hours."]}}